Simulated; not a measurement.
{"formula": "Sb6O7(SO4)2", "space_group": "Ccc2", "property": "refractive index and optical absorption", "method": {"name": "r²SCAN by independent particles, moved to HSE06's gap, without excitons, local fields, phonons or spin–orbit coupling", "program": "dft", "known_error": "In our tests on 54 crystals with direct gaps over 1.2 eV, it missed the refractive index measured below the gap by 3% on average, while Abbe numbers were about a quarter too high, and absorption near the edge was often only half the measured."}, "notes": ["If p, d or f levels of Sb form a band edge, spin–orbit coupling mixes them, which can brighten a weak or forbidden transition, though not one that parity forbids, and can shrink the spread between polarisations.", "The remaining notes are on the crystal's structure and ground state.", "The gap in r²SCAN is typically 20 to 30% too narrow, by our tests."], "caution": "Some of these results are doubtful; see the notes after them.", "structure": {"cell": {"a": 12.192, "b": 18.908, "c": 5.911}, "sites": [["Sb", "8d", 0.0905, 0.2084, 0], ["Sb", "8d", 0.1081, 0.0663, 0.366], ["Sb", "8d", 0.1901, 0.4343, 0.9782], ["O", "4a", 0, 0, 0.225], ["O", "8d", 0.0075, 0.1656, 0.2669], ["O", "8d", 0.0566, 0.2863, 0.5877], ["O", "8d", 0.077, 0.414, 0.5368], ["O", "8d", 0.1531, 0.1025, 0.046], ["O", "8d", 0.1906, 0.332, 0.3209], ["O", "8d", 0.2175, 0.3463, 0.7245], ["O", "8d", 0.24, 0.0012, 0.2562], ["S", "8d", 0.1328, 0.3458, 0.5343]], "relaxed_in": "r²SCAN", "starting_structure": "a measured one from the Crystallography Open Database"}, "values": {"refractive_index_at_long_wavelengths": 2.01, "electronic_permittivity": 4.03, "refractive_index_at_589_nm": 2.06, "refractive_index_at_589_nm_by_polarisation": {"along a": 2.03, "along b": 2.09, "along c": 2.07}, "birefringence_at_long_wavelengths": 0.049, "birefringence_at_589_nm": 0.055, "abbe_number": 27, "onset_of_direct_absorption_at_1_per_μm_eV": 4.77, "onset_above_band_gap_eV": 0.2, "onset_of_direct_absorption_at_10_per_μm_eV": 5.12, "direct_absorption_at_589_nm_per_μm": 0, "efficiency_of_an_ideal_solar_cell_0.5_μm_thick_by_direct_absorption_percent": 0.0}, "ground_state": {"method": "r²SCAN", "program": "dft", "energy_above_hull_meV_per_atom": 0, "magnetic_order": "none"}, "notes_on_the_results": {"notes": ["Every transition is moved up by 0.71 eV, which makes the least direct gap 4.60 eV, as in HSE06. The band gap in HSE06 is 4.57 eV, and without phonons nothing is absorbed between the two.", "The transition across r²SCAN's least direct gap, at Γ, is forbidden or nearly so: its Kane energy 2|p|²/m is under 0.01 eV. The first transition at that point whose mean Kane energy is 1 eV or more lies 0.42 eV higher.", "Some polarisation reaches 1 per μm at 4.74 eV, and at 4.99 eV all of them do, a spread of 0.25 eV. By axis, it is first reached at 4.90 eV along a, 4.74 eV along b and 4.99 eV along c.", "Up to 12 eV, the mean ε₂, smoothed, has peaks of 5.0 at 6.8 eV, 6.2 at 7.8 eV and 3.0 at 11.2 eV.", "Spin–orbit coupling, which is left out, narrows the least direct gap by 0.06 eV, and may move the onsets by as much.", "The onsets share the error of HSE06's gap. In our tests on crystals other than halides to which it gave 4 to 6 eV, HSE06 missed 14 measured band gaps by 0.4 eV on average, nearly always too narrow, and 28 edges of absorption by as much, either way."]}, "run_times": {"this_property": ["HSE06 single point with band energies (46 atoms, 12 k-points, bands at 4 k-points): 52 s on 32 vCPUs (AMD EPYC).", "r²SCAN single point with independent-particle optics, 2 runs (46 atoms, 32 k-points): 48 s (1 k-point for the optics, 81 empty bands) and 11 min (143 empty bands) on 16 vCPUs (AMD EPYC).", "Together these used 3.7 vCPU-hours."]}}